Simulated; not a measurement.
{"series": "Exchange of hydroxide, oxide or water for C₂H₅NO₂, to give Ge(IV) with 1 × glycinate, at a net charge of q", "what_changes": "the net charge q, by protons", "about": "These values are gathered from the members' own records, and the series may have further members that aren't given here. A pair of members is compared in the methods that have both. The methods disagree on it if two put it in opposite orders, each by more than any stated margin, and it's otherwise too close to tell if one is within that margin. Signs are counted likewise. A percentage is null where the mean size is within the margin. Agreement between methods doesn't show that they're right.", "quantities": [{"quantity": "log₁₀ K of exchange, with 12 outer waters", "methods_and_checks": ["Single points in def2-TZVPD and SMD water, with any CCSD(T) in a local approximation (DLPNO) and near its basis limit, on B3LYP-D4's structures and vibrations of the lowest forms that a learned potential proposed, at 25 °C. Any CCSD(T) has ωB97M-V's outer waters. All methods share their arrangements, which scatter by about 6 kJ/mol a solute, so small differences between members may be chance. We found too few measured constants of this sort to check it. As a rough guide, this is the check of our binding constants. Against 553 binding constants that were measured, or follow from measured constants, ωB97M-V's values with 12 outer waters were 2.5 powers of ten off on average (50% of their mean size), with a mean error of +1.8."], "members": [{"member": "q = 0", "note": "[Ge(OH)₄] + C₂H₅NO₂ ⇌ [Ge(C₂H₄NO₂)(OH)₃(H₂O)].", "ωB97M-V": 1.1, "PBE0-D3(BJ)": -1.9, "r²SCAN-D4": 0.3, "CCSD(T)": -2.2}, {"member": "q = −1", "note": "[Ge(OH)₅]⁻ + C₂H₅NO₂ ⇌ [Ge(C₂H₄NO₂)(OH)₄]⁻ + H₂O.", "ωB97M-V": 5.3, "PBE0-D3(BJ)": 4.1, "r²SCAN-D4": 4.6, "CCSD(T)": 3.5}, {"member": "q = −2", "note": "[Ge(OH)₆]²⁻ + C₂H₅NO₂ ⇌ [Ge(C₂H₄NO₂)(OH)₅]²⁻ + H₂O.", "ωB97M-V": 1.4, "PBE0-D3(BJ)": 0.9, "r²SCAN-D4": -0.3, "CCSD(T)": 2.1}], "agreement": {"margin": 0.5, "all methods": {"on_each_member's_sign": {"agree": 1, "disagree": 1, "too_close_to_tell": 1}, "on_each_pair's_order": {"agree": 2, "disagree": 1}}, "PBE0-D3(BJ) against ωB97M-V": {"on_each_member's_sign": {"agree": 2, "disagree": 1}, "on_each_pair's_order": {"agree": 2, "disagree": 0, "too_close_to_tell": 1}, "mean_difference": -1.57, "mean_absolute_difference_as_percent_of_the_mean_size": 60.3, "mean_absolute_difference_in_changes_between_members_as_percent_of_their_mean_size": 59.5}, "r²SCAN-D4 against ωB97M-V": {"on_each_member's_sign": {"agree": 1, "disagree": 0, "too_close_to_tell": 2}, "on_each_pair's_order": {"agree": 2, "disagree": 0, "too_close_to_tell": 1}, "mean_difference": -1.07, "mean_absolute_difference_as_percent_of_the_mean_size": 41.0, "mean_absolute_difference_in_changes_between_members_as_percent_of_their_mean_size": 23.8}, "CCSD(T) against ωB97M-V": {"on_each_member's_sign": {"agree": 2, "disagree": 1}, "on_each_pair's_order": {"agree": 2, "disagree": 0, "too_close_to_tell": 1}, "mean_difference": -1.47, "mean_absolute_difference_as_percent_of_the_mean_size": 74.4, "mean_absolute_difference_in_changes_between_members_as_percent_of_their_mean_size": 95.2}}}, {"quantity": "log₁₀ K of exchange, with no outer waters", "methods_and_checks": ["Single points in def2-TZVPD and SMD water, with any CCSD(T) in a local approximation (DLPNO) and near its basis limit, on B3LYP-D4's structures and vibrations of the lowest forms that a learned potential proposed, at 25 °C. Each species' form was chosen by ωB97M-V, allowing for outer waters, and so needn't be its lowest without them, or in another method. We found too few measured constants of this sort to check it. As a rough guide, this is the check of our binding constants. Against 553 binding constants that were measured, or follow from measured constants, ωB97M-V's values with no outer waters were 9.3 powers of ten off on average (185% of their mean size), with a mean error of +9.3."], "members": [{"member": "q = 0", "note": "[Ge(OH)₄] + C₂H₅NO₂ ⇌ [Ge(C₂H₄NO₂)(OH)₃(H₂O)].", "ωB97M-V": -2.1, "PBE0-D3(BJ)": -3.3, "r²SCAN-D4": -2.1, "LC-ωPBE-D3(BJ)": -3.3, "CCSD(T)": -5.3}, {"member": "q = −1", "note": "[Ge(OH)₅]⁻ + C₂H₅NO₂ ⇌ [Ge(C₂H₄NO₂)(OH)₄]⁻ + H₂O.", "ωB97M-V": 4.2, "PBE0-D3(BJ)": 3.5, "r²SCAN-D4": 3.4, "LC-ωPBE-D3(BJ)": 3.9, "CCSD(T)": 2.5}, {"member": "q = −2", "note": "[Ge(OH)₆]²⁻ + C₂H₅NO₂ ⇌ [Ge(C₂H₄NO₂)(OH)₅]²⁻ + H₂O.", "ωB97M-V": 5.2, "PBE0-D3(BJ)": 5.3, "r²SCAN-D4": 4.6, "LC-ωPBE-D3(BJ)": 5.2, "CCSD(T)": 5.8}], "agreement": {"margin": 0.5, "all methods": {"on_each_member's_sign": {"agree": 3, "disagree": 0}, "on_each_pair's_order": {"agree": 3, "disagree": 0}}, "PBE0-D3(BJ) against ωB97M-V": {"on_each_member's_sign": {"agree": 3, "disagree": 0}, "on_each_pair's_order": {"agree": 3, "disagree": 0}, "mean_difference": -0.6, "mean_absolute_difference_as_percent_of_the_mean_size": 17.4, "mean_absolute_difference_in_changes_between_members_as_percent_of_their_mean_size": 17.8}, "r²SCAN-D4 against ωB97M-V": {"on_each_member's_sign": {"agree": 3, "disagree": 0}, "on_each_pair's_order": {"agree": 3, "disagree": 0}, "mean_difference": -0.467, "mean_absolute_difference_as_percent_of_the_mean_size": 12.2, "mean_absolute_difference_in_changes_between_members_as_percent_of_their_mean_size": 11.0}, "LC-ωPBE-D3(BJ) against ωB97M-V": {"on_each_member's_sign": {"agree": 3, "disagree": 0}, "on_each_pair's_order": {"agree": 3, "disagree": 0}, "mean_difference": -0.5, "mean_absolute_difference_as_percent_of_the_mean_size": 13.0, "mean_absolute_difference_in_changes_between_members_as_percent_of_their_mean_size": 16.4}, "CCSD(T) against ωB97M-V": {"on_each_member's_sign": {"agree": 3, "disagree": 0}, "on_each_pair's_order": {"agree": 3, "disagree": 0}, "mean_difference": -1.43, "mean_absolute_difference_as_percent_of_the_mean_size": 47.8, "mean_absolute_difference_in_changes_between_members_as_percent_of_their_mean_size": 52.1}}}, {"quantity": "the product's shortest bond from the centre to that ligand, in Å", "methods_and_checks": ["B3LYP-D4 in C-PCM water, with no outer waters. Each species' form was chosen by ωB97M-V, allowing for outer waters, and so needn't be its lowest without them, or in another method."], "members": [{"member": "q = 0", "note": "In [Ge(C₂H₄NO₂)(OH)₃(H₂O)].", "B3LYP-D4": 1.954}, {"member": "q = −1", "note": "In [Ge(C₂H₄NO₂)(OH)₄]⁻.", "B3LYP-D4": 2.033}, {"member": "q = −2", "note": "In [Ge(C₂H₄NO₂)(OH)₅]²⁻.", "B3LYP-D4": 2.196}]}]}